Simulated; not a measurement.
{"title": "Diffusion of B through hexagonal NbN, as an interstitial", "series": ["B in conducting nitrides, between the sites", "Light impurities in hexagonal NbN, between the sites"], "method": "Plane-wave PAW DFT in VASP 6.6.1, in a neutral periodic cell of the ideal crystal, of fixed size, with no spin–orbit coupling. The supercells have no spin, though PBEsol tested the guest's main structures for a moment. The learned potentials PET-OMat-S 1.0 and PET-MAD-S 1.6 proposed structures and shaped the optimiser's steps, and give none of the values. r²SCAN relaxed them with quicker settings: a coarse 2×2×2 k-mesh, a smearing of 0.2 eV, a cutoff of 400 eV, and softer PAW datasets, some with fewer semicore shells. Those also gave the guest's force constants, by central differences with the host held still. Its final energies are single points at 500 eV, with the recommended or harder datasets, on a 5×5×5 mesh in the coarse mesh's density (Harris's energy), extrapolated from a smearing of 0.1 eV to none. For those each structure was given any symmetry that it had within 0.1 Å, and stretched to those datasets' lattice, which was relaxed at 800 eV. r²SCAN+rVV10, PBEsol and RPBE gave single points at those structures on the coarse mesh, stretched to each one's own lattice (for r²SCAN+rVV10 only to first order, by the pressure), and take r²SCAN's correction for the mesh and its force constants. Each relaxed its own gases and elements.", "search": "Between them the potentials found 12 forms and tried 92 paths. r²SCAN's runs on those that could matter numbered 26 for single points, 1 for relaxations and 12 for searches for saddles. Each new saddle that converged was followed down to its ends. Twenty random cases were searched again, harder and from another seed but with the same potentials. They gave no path that was over 0.02 eV (1%) lower. The guest may push out a host atom that stays near, but the crystal has no other defect. In a real film, grain boundaries are often much faster than the lattice.", "definitions": "A migration barrier is the highest saddle of the lowest path found on which the guest can travel without end in those directions, over its lowest form. Directions are on the conventional cell's three axes. The diffusivity is a lone interstitial's, from harmonic transition-state theory for each hop found, summed over the crystal's network of them. It counts only the guest's own vibrations, and leaves out the host's, tunnelling, recrossing, expansion, melting and changes of phase. The theory fails where a barrier is under a few kT, and an error of 0.1 eV is 0.75 decades at 400 °C. The activation energy and D₀ are those of the tangent to ln D against 1/kT. The permeability is the interstitials' steady flux times a film's thickness, with 1 bar of each named gas on one side and no guest on the other. It assumes a dilute solution, surfaces in equilibrium with the gases, and that no compound of the guest forms, so under a reactive gas it's only a coefficient, to be scaled down to the guest's real activity. A relaxation volume is the defect's swelling of the crystal at a fixed shape: the rise in the cell's pressure times its volume, over the bulk modulus for an even scaling of the perfect crystal. A free crystal's can differ much where the crystal is anisotropic or its atoms shift under pressure, and a small one even in sign. The strain energy is roughly what the even swelling would release, and hasn't been taken off.", "known_errors": "The main method was set against measurements of B, C, N or O in compounds: 1 of its activation energies was off by 8% (0.17 eV too high). That had too few cases for a verdict. Any other quantity here is unchecked. In tests, a still finer mesh moved barriers by up to 0.04 eV (3%) in eight cases, harder datasets at 600 eV by up to 0.01 eV (1%) in six, and a self-consistent density by as much in five. The fine mesh's own correction can be 0.2 eV (about 10%), so the path that the coarse one chose may not be quite the lowest. The cell's size wasn't tested. Relaxation volumes come from the coarse mesh, and were up to 12% off for five interstitials, and probably about 20% for copper's vacancy, though one doubtful test gave 50%. A hop that seemed to lie well under the highest had only one single point, which can miss its top.", "doubts": ["Some of these results are doubtful; see the notes after them."], "host": {"name": "hexagonal NbN", "structure": "WC type", "space_group": "P-6m2 (187)", "r²SCAN lattice constants, Å": [2.952, 2.952, 2.875], "r²SCAN bulk modulus, under a uniform stretch with no relaxation, GPa": 333, "supercell": "128 sites, about 12 Å or more from their images", "formation energy, eV per atom": {"r²SCAN": -1.34, "r²SCAN+rVV10": -1.41, "PBEsol": -1.35, "RPBE": -0.97}, "r²SCAN mean Bader charges, e": {"Nb": 1.58, "N": -1.58}}, "traps": "In r²SCAN, the N vacancy binds this guest by 5.30 eV. In r²SCAN, the Nb vacancy binds this guest by 2.72 eV. With vacancies in equilibrium, r²SCAN has at most about 10^-5 of the guests as interstitials at 400 °C. So a measured diffusivity would be that much lower, unless the guest moves faster with vacancies, which wasn't calculated. Such traps lower the effective diffusivity, but not the steady permeation by interstitials.", "values": {"migration barrier within the (0 0 1) plane, eV": {"static": {"r²SCAN": 1.44, "r²SCAN+rVV10": 1.46, "PBEsol": 1.48, "RPBE": 1.27}, "with zero-point energies": {"r²SCAN": 1.41, "r²SCAN+rVV10": 1.43, "PBEsol": 1.45, "RPBE": 1.24}}, "migration barrier in all three dimensions, eV": {"static": {"r²SCAN": 3.29, "r²SCAN+rVV10": 3.35, "PBEsol": 3.52, "RPBE": 3.12}, "with zero-point energies": {"r²SCAN": 3.26, "r²SCAN+rVV10": 3.32, "PBEsol": 3.48, "RPBE": 3.08}}, "agreement": "r²SCAN, r²SCAN+rVV10, PBEsol and RPBE put the lowest static barrier from 1.27 to 1.48 eV, a spread of 15% of r²SCAN's value.", "diffusivity in the fastest direction": {"direction, in r²SCAN at 400 °C": "within the (0 0 1) plane", "log₁₀ D, with D in m²/s": {"100 °C": {"r²SCAN": -25.4, "r²SCAN+rVV10": -25.6, "PBEsol": -26.0, "RPBE": -23.0}, "400 °C": {"r²SCAN": -16.8, "r²SCAN+rVV10": -16.9, "PBEsol": -17.1, "RPBE": -15.5}, "800 °C": {"r²SCAN": -12.8, "r²SCAN+rVV10": -12.9, "PBEsol": -13.0, "RPBE": -12.0}}, "activation energy at 400 °C, eV": {"r²SCAN": 1.42, "r²SCAN+rVV10": 1.44, "PBEsol": 1.47, "RPBE": 1.25}, "log₁₀ D₀ at 400 °C, with D₀ in m²/s": {"r²SCAN": -6.1, "r²SCAN+rVV10": -6.1, "PBEsol": -6.1, "RPBE": -6.1}}, "diffusivity in the slowest direction": {"direction, in r²SCAN at 400 °C": "along [0 0 1]", "log₁₀ D, with D in m²/s": {"100 °C": {"r²SCAN": -49.7, "r²SCAN+rVV10": -50.5, "PBEsol": -52.7, "RPBE": -47.3}, "400 °C": {"r²SCAN": -29.9, "r²SCAN+rVV10": -30.3, "PBEsol": -31.6, "RPBE": -28.6}, "800 °C": {"r²SCAN": -20.7, "r²SCAN+rVV10": -20.9, "PBEsol": -21.8, "RPBE": -19.9}}, "activation energy at 400 °C, eV": {"r²SCAN": 3.3, "r²SCAN+rVV10": 3.36, "PBEsol": 3.52, "RPBE": 3.12}, "log₁₀ D₀ at 400 °C, with D₀ in m²/s": {"r²SCAN": -5.2, "r²SCAN+rVV10": -5.2, "PBEsol": -5.2, "RPBE": -5.2}}, "log₁₀ of the permeability in the fastest direction, in atoms m⁻¹ s⁻¹": {"under B₂H₆ and H₂": {"100 °C": {"r²SCAN": -42.2, "r²SCAN+rVV10": -41.3, "PBEsol": -38.5, "RPBE": -37.1}, "400 °C": {"r²SCAN": -11.1, "r²SCAN+rVV10": -10.6, "PBEsol": -9.1, "RPBE": -8.3}, "800 °C": {"r²SCAN": 3.4, "r²SCAN+rVV10": 3.7, "PBEsol": 4.6, "RPBE": 5.1}}}}, "the lowest form, in r²SCAN": {"form": "The guest lies 1.72 Å from the nearest site, which is one of N.", "guest's nearest atoms' distances, Å": {"N": [1.61, 1.61, 1.61]}, "guest's Bader charge, e": 1.04, "guest's Bader volume, Å³": 4.2, "quanta of the guest's vibrations, meV": [78, 89, 89], "relaxation volume, Å³": 6.4, "strain energy of the fixed cell, eV": 0.03, "atoms around the guest (x y z from it, Å)": "N -1.39 0.80 0.00; N 1.39 0.80 0.00; N 0.00 -1.61 0.00; Nb -1.54 -0.89 -1.51; Nb -1.54 -0.89 1.51; Nb 1.54 -0.89 -1.51; Nb 1.54 -0.89 1.51; Nb 0.00 1.78 -1.51; Nb 0.00 1.78 1.51; N -1.49 0.86 2.92; N -1.49 0.86 -2.92; N 1.49 0.86 2.92; N 1.49 0.86 -2.92; N 0.00 -1.72 2.92; N 0.00 -1.72 -2.92; N 0.00 3.43 0.00; N 2.97 -1.71 0.00; N -2.97 -1.71 0.00"}, "the highest saddle for travel within the (0 0 1) plane, in r²SCAN": {"on a hop in which": "the guest moves 1.03 Å", "form": "The guest lies 1.22 Å from the nearest site, which is one of N.", "guest's nearest atoms' distances, Å": {"N": [1.44]}, "guest's Bader charge, e": 0.12, "guest's Bader volume, Å³": 6.4, "quanta of the guest's vibrations across the path, meV": [85, 110], "relaxation volume, Å³": 9.2, "strain energy of the fixed cell, eV": 0.06, "atoms around the guest (x y z from it, Å)": "N 1.41 0.30 0.00; N -0.34 -2.01 0.00; Nb -0.53 1.49 -1.46; Nb -0.53 1.49 1.46; N -2.11 0.62 0.00; Nb 1.18 -1.23 -1.51; Nb 1.18 -1.23 1.51; Nb -1.90 -1.14 -1.45; Nb -1.90 -1.14 1.45; N 1.09 0.56 2.90; N 1.09 0.56 -2.90; N -0.45 3.12 0.00; Nb 2.59 1.41 -1.46; Nb 2.59 1.41 1.46; N 2.62 -2.07 0.00"}, "the highest saddle for travel in all three dimensions, in r²SCAN": {"on a hop in which": "the guest moves 1.61 Å", "form": "The guest lies 1.31 Å from the nearest site, which is one of N.", "guest's nearest atoms' distances, Å": {"N": [1.45, 1.76]}, "guest's Bader charge, e": 0.71, "guest's Bader volume, Å³": 5.2, "quanta of the guest's vibrations across the path, meV": [48, 143], "relaxation volume, Å³": 11.8, "strain energy of the fixed cell, eV": 0.1, "atoms around the guest (x y z from it, Å)": "N 0.78 -0.01 1.22; N 0.62 0.12 -1.65; Nb -1.21 1.41 -0.50; Nb 0.78 -1.83 -0.30; Nb 2.16 1.02 -0.31; N -2.39 0.19 1.15; Nb -2.27 -1.52 -0.31; N -0.82 -2.46 1.15; Nb -0.84 1.01 2.53; N -2.39 0.17 -1.83; N -0.84 -2.44 -1.77; N -0.88 2.79 1.12; Nb 0.68 -1.63 2.61"}, "path": {"about": "These hops can be repeated without end, with any steps between forms that differ by under 0.35 Å, which are taken to have no barrier and aren't listed. Energies here are r²SCAN's with the quicker settings, which can be 0.1 eV or more off, over form A, which is the lowest. A form with no energy wasn't fully relaxed in DFT, and its shape may be a learned potential's.", "forms": {"A": {"energy, eV": 0.0, "form": "The guest lies 1.72 Å from the nearest site, which is one of N.", "guest's nearest atoms' distances, Å": {"N": [1.61, 1.61, 1.61]}}, "B": {"energy, eV": null, "form": "The guest lies 0.73 Å from the nearest site, which is one of N. Site with no atom of its own within 0.7 Å: N (0.7 Å from the guest). An atom of N (1.3 Å from the guest) lies off the sites, or shares one.", "guest's nearest atoms' distances, Å": {"N": [1.33]}}, "C": {"energy, eV": null, "form": "The guest is on a site of N, 0.42 Å from its centre. An atom of N (1.3 Å from the guest) lies off the sites, or shares one.", "guest's nearest atoms' distances, Å": {"N": [1.35]}}}, "hops": [{"from": "A", "to": "B", "in which": "the guest moves 1.03 Å", "top, eV": 1.49}, {"from": "B", "to": "C", "top, eV": null, "note": "No saddle was shown to join these forms. The path is a learned potential's or a straight one, which DFT checked only by single points."}, {"from": "C", "to": "B", "top, eV": null, "note": "No saddle was shown to join these forms. The path is a learned potential's or a straight one, which DFT checked only by single points."}, {"from": "B", "to": "A", "in which": "the guest moves 1.03 Å", "top, eV": 1.49}]}, "notes_on_the_results": {"doubts": ["The barrier rests on a hop that DFT checked only by single points, as no descent from a saddle confirmed it. Without that hop the quicker settings give 3.29 eV, in place of 1.49."]}, "run_times": ["a perfect crystal, relaxed in r²SCAN in VASP, 4 runs (1 to 12 atoms): 56 to 417 s each on 32 vCPUs (AMD EPYC, Intel Xeon).", "a perfect crystal, relaxed in PBEsol in VASP, 3 runs (1 to 12 atoms): 43 to 209 s each on 32 vCPUs (AMD EPYC, Intel Xeon).", "a perfect crystal, relaxed in RPBE in VASP, 3 runs (1 to 12 atoms): 41 to 324 s each on 32 vCPUs (AMD EPYC).", "a perfect crystal, relaxed in r²SCAN+rVV10 in VASP, 3 runs (1 to 12 atoms): 102 to 400 s each on 32 vCPUs (AMD EPYC, Intel Xeon).", "a reference gas, relaxed in r²SCAN in VASP, with its vibrations, 3 runs (2 to 8 atoms): 197 to 926 s each on 16 vCPUs (AMD EPYC).", "a reference gas, relaxed in PBEsol in VASP, with its vibrations, 3 runs (2 to 8 atoms): 131 to 347 s each on 16 vCPUs (AMD EPYC).", "a reference gas, relaxed in RPBE in VASP, with its vibrations, 3 runs (2 to 8 atoms): 90 to 338 s each on 16 vCPUs (AMD EPYC).", "a reference gas, relaxed in r²SCAN+rVV10 in VASP, with its vibrations, 3 runs (2 to 8 atoms): 550 to 2,376 s each on 16 vCPUs (AMD EPYC).", "single points in r²SCAN and r²SCAN+rVV10 in VASP, with Bader charges by critic2, and r²SCAN's levels on the fine mesh, 5 runs (128 to 129 atoms): 3,508 to 9,364 s each on 32 vCPUs (AMD EPYC, Intel Xeon).", "a PBEsol single point in VASP, on the coarse mesh, 5 runs (128 to 129 atoms): 873 to 1,297 s each on 16 vCPUs (AMD EPYC, Intel Xeon).", "a RPBE single point in VASP, on the coarse mesh, 5 runs (128 to 129 atoms): 1,085 to 2,000 s each on 16 vCPUs (AMD EPYC, Intel Xeon).", "a search for forms and paths with the learned potential PET-OMat-S 1.0, which only proposes structures (129 atoms): 3,177 s on 8 vCPUs (AMD EPYC).", "a search for forms and paths with the learned potential PET-MAD-S 1.6, which only proposes structures (129 atoms): 2,575 s on 8 vCPUs (Intel Xeon).", "the choice of the next runs, with any further paths from the learned potential PET-OMat-S 1.0, 9 runs: 1 to 872 s each on 4 vCPUs (AMD EPYC, Intel Xeon).", "a r²SCAN single point in VASP, to screen a proposed structure, 26 runs (129 atoms): 607 to 1,211 s each on 16 vCPUs (AMD EPYC, Intel Xeon).", "a r²SCAN relaxation in VASP, with the guest's force constants (129 atoms): 2,540 s on 32 vCPUs (AMD EPYC).", "a r²SCAN search for a saddle in VASP, with the guest's force constants and a descent to its ends, 7 runs (129 atoms): 2,451 to 8,769 s each on 32 vCPUs (AMD EPYC, Intel Xeon).", "a r²SCAN search for a saddle in VASP, from an elastic band, with the guest's force constants and a descent to its ends, 5 runs (129 atoms): 5,259 to 23,635 s each on 32 vCPUs (AMD EPYC, Intel Xeon).", "the choice of the next runs, with any further paths from the learned potential PET-OMat-S 1.0, 5 runs: 1 to 295 s each on 16 vCPUs (AMD EPYC 9755, Intel Xeon 6975P-C).", "a learned potential's force constants, which shape the optimiser's steps (129 atoms): 32 s on 16 vCPUs (Intel Xeon 6975P-C).", "PBEsol single points in VASP, with and without spin, 2 runs (129 atoms): 2,679 to 2,769 s each on 16 vCPUs (AMD EPYC)."]}